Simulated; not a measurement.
{"formula": "Sr3Ag3Au2", "space_group": "Cmcm", "property": "orbital make-up of the electronic states", "method": {"name": "r²SCAN, with Löwdin's projections of the states", "program": "our DFT code", "known_error": "In our tests on 61 crystals, our DFT code and VASP agreed within 0.05 eV on a centre and 1 point on a share nine times in ten, but another choice of orbitals often changes a share by 10 to 60% of itself, and typically moves a centre by 0.1 eV, or by 0.3 for an early metal's d and 0.7 for a metal's p."}, "notes": ["Our DFT code projects the states on free atoms' orbitals, made orthogonal by Löwdin's method, and our own script averages over energy, so counts and shares are approximate.", "A shell's centre is the mean energy of the middle 80% of its filled states, over all its element's atoms, and its marks are the means around their 10% and 90% points. Its count includes its share of the bonds, so a formally empty shell has one too.", "Energies are from the Fermi level, and states are counted down to −12 eV. A shell may have gaps between its marks, so its centre is a mean and needn't be a level. Weight in a distant band can pull a mark far out, and the centre too.", "Densities of states are of both spins, and are converged to about 5%, except beside narrow peaks and in dips. Those at the Fermi level are averaged over about 0.1 eV, so beside a steep edge they take in its tail.", "The empty d shell of Sr is projected on for the shares, and not for the counts.", "The d shell of Sr is wide enough to take in part of the neighbours' states, so its weight at the Fermi level can be too high.", "These states are calculated without spin–orbit coupling, which would split Au 5d."], "caution": "Some of these results are doubtful; see the notes after them.", "structure": {"cell": {"a": 4.683, "b": 11.266, "c": 16.242}, "sites": [["Sr", "4c", 0, 0.1289, 0.25], ["Sr", "8f", 0, 0.4028, 0.0994], ["Ag", "4c", 0, 0.8394, 0.25], ["Ag", "8f", 0, 0.111, 0.0386], ["Au", "8f", 0, 0.3013, 0.6077]], "relaxed_in": "r²SCAN", "starting_structure": "a calculated one from the Alexandria database"}, "values": {"filled_shells": {"Ag 4d": {"electrons_per_atom": 9.9, "centre_eV": -4.96, "lower_mark_eV": -5.8, "upper_mark_eV": -3.8}, "Au 5d": {"electrons_per_atom": 9.9, "centre_eV": -4.56, "lower_mark_eV": -5.7, "upper_mark_eV": -3.6}}, "states_at_the_fermi_level_per_eV_per_atom": 0.37, "mean_states_per_eV_per_atom_in_ranges_from_the_fermi_level": {"−1.5 to 0 eV": 0.3, "−0.3 to 0 eV": 0.35, "0 to 0.3 eV": 0.44, "0 to 1.5 eV": 0.62}, "shares_at_the_fermi_level_percent": {"Sr 4d": 48, "Au 5d": 3, "Ag 4d": 3, "the rest": 47}, "states_at_the_fermi_level_per_eV_per_atom_of_its_element": {"Sr 4d": 0.48, "Ag 4d": 0.026, "Au 5d": 0.043}}, "ground_state": {"method": "r²SCAN", "program": "our DFT code", "energy_above_hull_meV_per_atom": 26, "magnetic_order": "none"}, "notes_on_the_results": {"notes": ["Within 1.5 eV of the Fermi level the density of states, per eV and atom and averaged over about 0.1 eV, is highest (0.83) at +1.05 eV. Within 1.5 eV of the Fermi level it is lowest (0.20) at −0.80 eV.", "The rest of the states lies in shells that aren't named, such as most elements' outer s, or in no orbital, as between the atoms. At the Fermi level it is so large that the named shells are a poor description. Most metals' empty p shells aren't projected on, so their neighbours' counts and shares take in part of that weight."]}, "run_times": {"this_property": ["Our DFT code, r²SCAN single point with density of states, 2 runs (16 atoms, 192 k-points, 900-point k-mesh for the density of states): 85 s to 2.2 min each on 16 vCPUs.", "Of these, the runs added for the analysis of the shells (methods run: r²SCAN) used 35 vCPU-minutes.", "Of these, the runs added for the analysis of the Fermi level (methods run: r²SCAN) used 23 vCPU-minutes.", "A calculation may also rest on runs that weren't added for it."]}}